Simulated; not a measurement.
{"material": "amorphous Ti₀.₈Nd₀.₂O₁.₉ on GaN", "family": "amorphous insulators on GaN and silicon carbide", "design": {"channel": "GaN", "host": "Ti", "guest": "Nd", "share": 0.2, "nitrogen": 0}, "what": "one cell of amorphous Ti₀.₈Nd₀.₂O₁.₉", "formula": "Nd8Ti32O76", "method": "Quenched from the melt with the learned potential PET-MAD, which also gave the vibrations, and relaxed with its cell in r²SCAN (our DFT code). The gap with vibrations is from one snapshot, so its difference from the gap at rest is noisy. A gap is at Γ. It passes over one filled level for every 20 anions, and up to as many empty ones that are spread over fewer than ten atoms. Our DFT code is version 0.2.0, and VASP is version 6.6.1, in our patched build r10. PET-MAD gives forces in two ways, as the gradient of its energy and by a quicker direct prediction, which needn't agree with it. This cell was quenched with the gradient, and the glasses in the method's own check against measurements with the direct forces. The optical permittivity is from r²SCAN in VASP.", "check_against_measurements": {"summary": "Barriers for holes were compared with 18 photoemission values from three groups, mostly of simple oxides on GaN. A change of insulator within one group's values was 0.63 eV off, against 1.03 eV for predicting no change, but among the metal oxides alone it was hardly better than predicting no change. Barriers for electrons failed the same check (1.6 eV off, no better than no change), and oxynitrides, the interface's own dipole and the other properties are unchecked.", "properties": {"barrier for holes": {"bar": "missed, with an error in a change of 0.63 eV, where 0.5 was allowed and predicting no change gives 1.03", "least_change_taken_as_resolved": "0.65 eV"}}, "failed": {"barrier for electrons": "an error in a change of 1.63 eV, against a bar of 0.50 and 1.60 for predicting no change"}}, "known_limit": "Against 12 measured cases on GaN and SiC, ten of this method's conduction edges were within about 0.8 eV, as often high as low. MgO's was about 3 eV too low, and that of an oxide of Al and Ti 1.5 eV too high. So a change in the barrier for electrons between insulators was no better than predicting none. Where our DFT code holds a lanthanide's 4f shell in the core, it uses pslibrary's PAW files with an added f projector. That projector was set by agreement with VASP, so a repeat in VASP isn't wholly independent.", "caveats": ["The learned potential treated Nd as La. DFT has Nd with its 4f shell in the core, so the edges leave out any 4f levels.", "By our own rule, a cell is partly crystallised if its cations' strongest Bragg peak is over half a perfect crystal's. Glassy ones have 0.15 to 0.4 of it, and some lie between.", "The hybrid's gaps of these glasses can miss those of real films by about 2 eV either way. Silica's is 9.9 eV against a measured 8.9 (Afanas'ev and Stesmans, 2000), and MgO's barriers on GaN are 2.3 eV for holes and 0.1 for electrons, against a measured 1.2 and 2.8 (Supardan and colleagues, 2019)."], "quench_ps": 14.4, "partly_crystallised": false, "density_g_cm3": 4.144, "optical_permittivity_zz": 4.517, "gap_ev": {"r2scan": 3.42, "hse06": 4.61, "dielectric_dependent_pbe0": 5.106, "dielectric_dependent_pbe0_with_vibrations": 4.861}, "cations": {"Nd": {"anions_around": 7.25, "median_bond_angstrom": 2.442}, "Ti": {"anions_around": 5.469, "median_bond_angstrom": 1.931}}, "largest_force_left_ev_angstrom": 0.511, "structure_from_learned_potential": {"lattice_angstrom": [[11.82, 0.0, 0.0], [0.0, 11.82, 0.0], [0.0, 0.0, 11.82]], "sites_fractional": [["O", 0.7013, 0.1333, 0.5095], ["Nd", 0.7996, 0.6123, 0.3055], ["O", 0.3815, 0.7863, 0.6422], ["O", 0.7789, 0.2889, 0.3716], ["Ti", 0.9072, 0.5228, 0.9601], ["O", 0.8809, 0.6334, 0.0857], ["Ti", 0.1378, 0.9285, 0.7656], ["O", 0.5269, 0.046, 0.1733], ["Ti", 0.0954, 0.3244, 0.9039], ["O", 0.3285, 0.6921, 0.0748], ["O", 0.9575, 0.4559, 0.2944], ["Ti", 0.4921, 0.6347, 0.3488], ["O", 0.834, 0.9968, 0.365], ["Ti", 0.4453, 0.5877, 0.1001], ["O", 0.1858, 0.8665, 0.936], ["O", 0.9658, 0.7732, 0.5109], ["Ti", 0.1916, 0.9556, 0.3503], ["Ti", 0.9074, 0.3637, 0.418], ["O", 0.4771, 0.1597, 0.4264], ["Ti", 0.189, 0.613, 0.061], ["O", 0.4858, 0.2062, 0.0361], ["O", 0.9746, 0.2142, 0.3711], ["O", 0.5297, 0.6472, 0.985], ["O", 0.5101, 0.8725, 0.0146], ["O", 0.6809, 0.128, 0.2831], ["Ti", 0.6687, 0.577, 0.7682], ["O", 0.1577, 0.4459, 0.8066], ["O", 0.5327, 0.0562, 0.8837], ["Ti", 0.6828, 0.0501, 0.8401], ["O", 0.2929, 0.1552, 0.5957], ["O", 0.9579, 0.6238, 0.8483], ["Ti", 0.3613, 0.7987, 0.4872], ["O", 0.0646, 0.5035, 0.0228], ["O", 0.4035, 0.5323, 0.2577], ["O", 0.6024, 0.3514, 0.5063], ["O", 0.7397, 0.4449, 0.6863], ["O", 0.0656, 0.0435, 0.0395], ["Ti", 0.1006, 0.7706, 0.5728], ["Ti", 0.5918, 0.1999, 0.1689], ["O", 0.9764, 0.335, 0.5529], ["O", 0.7155, 0.812, 0.1716], ["Ti", 0.6323, 0.0454, 0.6113], ["Ti", 0.1145, 0.8819, 0.0644], ["O", 0.6874, 0.5279, 0.1694], ["Nd", 0.3525, 0.153, 0.7987], ["Nd", 0.63, 0.9267, 0.3308], ["Ti", 0.6791, 0.4755, 0.5382], ["O", 0.1034, 0.7278, 0.0983], ["O", 0.7172, 0.1654, 0.7516], ["O", 0.7878, 0.9872, 0.9334], ["O", 0.5335, 0.6875, 0.1907], ["Nd", 0.1958, 0.1581, 0.1405], ["O", 0.5222, 0.4326, 0.0529], ["O", 0.9436, 0.3964, 0.8719], ["Ti", 0.9423, 0.0351, 0.9479], ["Nd", 0.1585, 0.2451, 0.4734], ["O", 0.3397, 0.3139, 0.1684], ["O", 0.47, 0.7935, 0.368], ["O", 0.884, 0.1827, 0.9289], ["O", 0.0782, 0.7795, 0.7525], ["Nd", 0.3712, 0.792, 0.886], ["Ti", 0.1001, 0.617, 0.7799], ["O", 0.3213, 0.4903, 0.0104], ["Ti", 0.3029, 0.4787, 0.8471], ["Ti", 0.6106, 0.7623, 0.0573], ["O", 0.2066, 0.1083, 0.3399], ["O", 0.1956, 0.932, 0.1941], ["O", 0.5331, 0.6788, 0.7798], ["O", 0.3289, 0.9554, 0.4541], ["O", 0.7618, 0.6751, 0.7218], ["O", 0.0754, 0.2285, 0.7971], ["O", 0.2393, 0.2722, 0.9642], ["O", 0.1288, 0.9252, 0.6153], ["Ti", 0.6154, 0.2344, 0.4077], ["Ti", 0.8723, 0.2566, 0.0622], ["O", 0.952, 0.8697, 0.0073], ["O", 0.4098, 0.636, 0.4881], ["O", 0.3497, 0.5506, 0.7213], ["O", 0.1162, 0.6184, 0.6306], ["O", 0.7366, 0.5132, 0.9185], ["Ti", 0.4491, 0.6404, 0.6522], ["O", 0.8605, 0.4151, 0.0818], ["Ti", 0.9067, 0.8578, 0.3832], ["Nd", 0.8721, 0.2917, 0.7246], ["O", 0.9947, 0.9924, 0.8117], ["Ti", 0.2851, 0.4193, 0.2728], ["O", 0.0502, 0.9421, 0.3863], ["Ti", 0.8554, 0.7802, 0.0973], ["O", 0.6213, 0.5768, 0.4022], ["O", 0.211, 0.7751, 0.4539], ["O", 0.7038, 0.2736, 0.0774], ["O", 0.0354, 0.2888, 0.0673], ["Ti", 0.0512, 0.4235, 0.1729], ["O", 0.7658, 0.7917, 0.401], ["O", 0.9249, 0.7895, 0.2448], ["Ti", 0.4702, 0.0331, 0.0298], ["O", 0.2815, 0.3824, 0.4144], ["O", 0.1779, 0.5263, 0.1995], ["O", 0.3998, 0.3565, 0.8526], ["O", 0.5552, 0.2992, 0.271], ["Ti", 0.6848, 0.4403, 0.0564], ["O", 0.5503, 0.9581, 0.5176], ["O", 0.2845, 0.9708, 0.78], ["Nd", 0.8544, 0.8149, 0.8087], ["O", 0.5822, 0.5618, 0.6233], ["O", 0.1406, 0.3276, 0.2534], ["Ti", 0.4072, 0.0748, 0.5283], ["O", 0.2209, 0.6384, 0.8842], ["O", 0.3263, 0.0455, 0.0098], ["O", 0.7412, 0.7633, 0.968], ["Ti", 0.397, 0.3363, 0.022], ["O", 0.4974, 0.1062, 0.6611], ["O", 0.8186, 0.4904, 0.4665], ["Ti", 0.8465, 0.1445, 0.3199], ["O", 0.8789, 0.146, 0.1671], ["O", 0.699, 0.9467, 0.7235]]}, "structure_after_r2scan": {"lattice_angstrom": [[12.185, 0.059, 0.292], [0.059, 11.938, 0.358], [0.292, 0.358, 10.765]], "sites_fractional": [["O", 0.6978, 0.1527, 0.5105], ["Nd", 0.7911, 0.6236, 0.3021], ["O", 0.3736, 0.7662, 0.651], ["O", 0.7778, 0.3028, 0.3681], ["Ti", 0.9106, 0.5261, 0.979], ["O", 0.8517, 0.6559, 0.0666], ["Ti", 0.1385, 0.9302, 0.7473], ["O", 0.5738, 0.027, 0.1448], ["Ti", 0.0845, 0.3036, 0.8478], ["O", 0.3315, 0.679, 0.0597], ["O", 0.9714, 0.4616, 0.3404], ["Ti", 0.49, 0.6372, 0.3333], ["O", 0.8408, 0.9968, 0.3936], ["Ti", 0.4516, 0.5801, 0.0674], ["O", 0.1792, 0.8679, 0.9372], ["O", 0.938, 0.79, 0.5625], ["Ti", 0.1927, 0.9438, 0.3664], ["Ti", 0.8879, 0.3688, 0.4592], ["O", 0.4928, 0.1684, 0.3906], ["Ti", 0.1874, 0.6176, 0.0711], ["O", 0.5254, 0.2026, 0.015], ["O", 0.9601, 0.2239, 0.4246], ["O", 0.5706, 0.6595, 0.9417], ["O", 0.4803, 0.8685, 0.0068], ["O", 0.6951, 0.1247, 0.2813], ["Ti", 0.652, 0.5715, 0.812], ["O", 0.1471, 0.454, 0.8165], ["O", 0.5626, 0.0224, 0.8666], ["Ti", 0.711, 0.0055, 0.86], ["O", 0.3019, 0.1485, 0.5661], ["O", 0.9559, 0.6166, 0.8342], ["Ti", 0.3723, 0.8059, 0.4798], ["O", 0.0465, 0.5288, 0.0599], ["O", 0.4219, 0.5186, 0.2367], ["O", 0.5833, 0.3683, 0.4872], ["O", 0.6756, 0.439, 0.714], ["O", 0.059, 0.0359, 0.0645], ["Ti", 0.0927, 0.783, 0.5491], ["Ti", 0.6428, 0.1784, 0.1279], ["O", 0.9124, 0.3492, 0.6184], ["O", 0.6953, 0.8012, 0.1727], ["Ti", 0.633, 0.0661, 0.6332], ["Ti", 0.1091, 0.8797, 0.0801], ["O", 0.6748, 0.5359, 0.1807], ["Nd", 0.3137, 0.1659, 0.7795], ["Nd", 0.642, 0.9271, 0.3394], ["Ti", 0.6454, 0.4885, 0.5475], ["O", 0.1136, 0.7294, 0.1344], ["O", 0.7206, 0.1412, 0.7665], ["O", 0.8065, 0.0323, 0.9866], ["O", 0.5176, 0.6897, 0.1614], ["Nd", 0.1957, 0.1546, 0.1424], ["O", 0.5405, 0.4429, 0.0148], ["O", 0.9425, 0.3931, 0.8996], ["Ti", 0.9555, 0.0376, 0.9486], ["Nd", 0.1557, 0.2425, 0.4862], ["O", 0.3533, 0.2857, 0.1643], ["O", 0.4909, 0.7964, 0.3631], ["O", 0.9573, 0.1964, 0.916], ["O", 0.0847, 0.7821, 0.7405], ["Nd", 0.3504, 0.7954, 0.8703], ["Ti", 0.0981, 0.6091, 0.7687], ["O", 0.331, 0.4718, 0.0227], ["Ti", 0.3036, 0.479, 0.844], ["Ti", 0.6004, 0.7795, 0.0387], ["O", 0.1679, 0.0928, 0.3585], ["O", 0.2073, 0.9372, 0.1965], ["O", 0.4034, 0.6029, 0.8292], ["O", 0.347, 0.9599, 0.4376], ["O", 0.743, 0.6672, 0.7527], ["O", 0.131, 0.2439, 0.7086], ["O", 0.1876, 0.2368, 0.9355], ["O", 0.1396, 0.9326, 0.5783], ["Ti", 0.6208, 0.2525, 0.3894], ["Ti", 0.9076, 0.2751, 0.0653], ["O", 0.9582, 0.8668, 0.9875], ["O", 0.3933, 0.6333, 0.4713], ["O", 0.3282, 0.4864, 0.6718], ["O", 0.1145, 0.629, 0.6021], ["O", 0.748, 0.4925, 0.9304], ["Ti", 0.4133, 0.608, 0.6484], ["O", 0.8533, 0.4172, 0.12], ["Ti", 0.8954, 0.8566, 0.4017], ["Nd", 0.7967, 0.3125, 0.7923], ["O", 0.0073, 0.0021, 0.792], ["Ti", 0.3027, 0.4052, 0.2687], ["O", 0.0559, 0.8685, 0.3857], ["Ti", 0.8391, 0.8034, 0.0836], ["O", 0.612, 0.595, 0.4048], ["O", 0.2321, 0.7833, 0.4388], ["O", 0.7454, 0.2612, 0.0236], ["O", 0.0465, 0.3083, 0.1032], ["Ti", 0.0648, 0.4271, 0.209], ["O", 0.7633, 0.7844, 0.4179], ["O", 0.9034, 0.8035, 0.2354], ["Ti", 0.482, 0.0338, 0.0129], ["O", 0.305, 0.3684, 0.4229], ["O", 0.1922, 0.5198, 0.2186], ["O", 0.3827, 0.3371, 0.8593], ["O", 0.6089, 0.3084, 0.2106], ["Ti", 0.6901, 0.4243, 0.0921], ["O", 0.5574, 0.9719, 0.53], ["O", 0.2788, 0.9732, 0.7623], ["Nd", 0.8761, 0.7999, 0.7722], ["O", 0.5616, 0.594, 0.6492], ["O", 0.1608, 0.3199, 0.2773], ["Ti", 0.4272, 0.0803, 0.5126], ["O", 0.2027, 0.6372, 0.8856], ["O", 0.3432, 0.077, 0.9985], ["O", 0.7307, 0.8363, 0.941], ["Ti", 0.4325, 0.3321, 0.0189], ["O", 0.4942, 0.1297, 0.6585], ["O", 0.7861, 0.4961, 0.4825], ["Ti", 0.8454, 0.1552, 0.3524], ["O", 0.896, 0.1651, 0.1914], ["O", 0.7346, 0.9419, 0.7101]]}, "run_times": ["r²SCAN and HSE06 on the channel's crystal in our DFT code (4 atoms): 11 s on 16 vCPUs (Intel Xeon).", "melt and quench of the insulator on the channel with PET-MAD, 10 runs (293 atoms): 988 to 1,853 s each on 16 vCPUs (AMD EPYC, Intel Xeon).", "r²SCAN relaxation of the stack in our DFT code, 10 runs (383 atoms): 652 to 1,441 s each on 16 vCPUs (AMD EPYC, Intel Xeon).", "melt, quench and vibrations of the glass with PET-MAD, on its energy's gradient, 6 runs (116 atoms): 3,270 to 3,485 s each on 4 vCPUs (AMD EPYC).", "r²SCAN relaxation of the glass in our DFT code, 6 runs (116 atoms): 175 to 533 s each on 16 vCPUs (AMD EPYC).", "levels of the glass in our DFT code, once with HSE06 and twice with dielectric-dependent PBE0, 6 runs (116 atoms): 353 to 684 s each on 16 vCPUs (AMD EPYC, Intel Xeon)."]}